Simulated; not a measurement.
{"formula": "Pb2CoNpO8", "space_group": "Cmmm", "property": "Mössbauer parameters", "of": {"nucleus": "237Np"}, "method": {"name": "r²SCAN", "program": "dft", "known_error": "In our tests its isomer shifts missed 6 measured ones by 6 mm/s on average, of a range of 92."}, "notes": ["The parameters are for atoms at rest. They are calculated with harder PAW data than usual. Velocities are for the γ ray of 59.54 keV. They are calculated without the U, on the structure and in the magnetic order that r²SCAN+U gave. The coupling is eQVzz, for the ground level's tabulated quadrupole moment Q of +3886 mb (Stone, IAEA, INDC(NDS)-0833, 2021).", "The isomer shift is against NpAl₂, from the density at the nucleus by a straight line that is fitted to the measured shifts of 6 sites. So few sites, of which only one is in a metal, make the known error itself unsure. The one of Np(VI) was missed by 16 mm/s when it was left out of the fit. We haven't compared this nucleus's calculated couplings with measured ones.", "Spin–orbit coupling is left out, which can move the gradients at and beside Pb and Np. In our tests it moved some heavy elements' by next to nothing, and Bi's in Bi₂Se₃ by over half.", "The gradients are those of the magnetic state, whose order, uneven filling of the orbitals or slight distortion can give a site a gradient or an asymmetry that the structure's symmetry forbids.", "The line was fitted to shifts from −57 to +35 mm/s, so one outside that range may be further off.", "The remaining notes are on the crystal's structure and ground state.", "The ground state's moments on neptunium are the spins alone, without the orbital moments that spin–orbit coupling brings. The real moments on neptunium, and their order, may be quite different, or they may vanish.", "In our tests on oxides, the gap in r²SCAN with a U missed measured ones by 0.5 eV on average, and was about as often too wide as too narrow.", "r²SCAN+U can choose the wrong magnetic order, or give one to a crystal that really has none."], "caution": "The crystal's structure or ground state is in some doubt; see the notes after the results.", "values": {"sites": {"Np": {"isomer_shift_mm_per_s": -59, "quadrupole_coupling_mm_per_s": null}}}, "structure": {"cell": {"a": 7.045, "b": 7.092, "c": 6.495}, "sites": [["Pb", "4k", 0, 0, 0.2415], ["Co", "2b", 0.5, 0, 0], ["Np", "2c", 0.5, 0, 0.5], ["O", "4g", 0.2059, 0, 0], ["O", "4h", 0.1933, 0, 0.5], ["O", "8n", 0, 0.3144, 0.2636]], "relaxed_in": "r²SCAN+U (U = 2.3 eV on Co and 1 eV on Np)", "starting_structure": "a calculated one from the Alexandria database"}, "ground_state": {"method": "r²SCAN+U", "program": "dft", "energy_above_hull_meV_per_atom": 60, "magnetic_order": "antiferromagnetic"}, "notes_on_the_results": {"notes": ["At Np the calculation gives a quadrupole coupling eQVzz of −52.24 mm/s, from Vzz = −26.7 along a (towards a neighbouring O) and η = 0.84, with Vzz in 10²¹ V/m².", "No quadrupole coupling is given as a value, since the f shell may be partly filled, and this calculation can't be relied on for which of its orbitals are filled.", "No hyperfine field is given, since at Np it usually comes mostly from the 5f electrons' orbital moment, which needs spin–orbit coupling.", "The remaining notes are on the crystal's structure and ground state.", "The electrons with a U may settle in several states, and this is the lowest that a search found in this cell."]}, "run_times": {"this_property": ["r²SCAN single point (24 atoms, 30 k-points, spin-polarised): 97 s on 4 vCPUs (Intel Xeon).", "r²SCAN single point (24 atoms, 120 k-points, spin-polarised): 67 s on 16 vCPUs (Intel Xeon).", "r²SCAN single point with electric field gradients (24 atoms, 120 k-points, spin-polarised, 800 eV cutoff): 3.6 min on 16 vCPUs (Intel Xeon).", "Together these used 83 vCPU-minutes."]}}